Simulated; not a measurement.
{"formula": "Bi2SiO5", "space_group": "Cmc2_1", "property": "Seebeck coefficient against doping and temperature", "of": {"carriers": "holes"}, "method": {"name": "Boltzmann equation at a constant relaxation time, on HSE06's bands with spin–orbit coupling, as our own script fitted them to its levels and r²SCAN's", "program": "The DFT code and BoltzTraP2 26.3.1", "known_error": "In our only tests with gaps over 1 eV in r²SCAN, on three oxides and TiCoSb, whose gaps reach 2.2 eV, it fell short of all 14 measured coefficients, typically by a third."}, "notes": ["BoltzTraP2 interpolated the bands from 200 k-points that symmetry leaves distinct, and misses further points near the edges by about 1 meV.", "Each mass is that of one parabolic band with as many holes and the same conductivity or Seebeck coefficient.", "The values without an axis are for grains of all orientations side by side.", "While one sign of carrier conducts, the coefficient depends on how the relaxation time changes with energy, and not on its length. The second set of values has scattering in proportion to the density of states, which in doped crystals missed measurements by more, nearly always falling short, and sometimes had the wrong sign.", "Doping only moves the Fermi level in the static crystal's bands, which is crude at 10²¹ per cm³. Phonon drag and polarons are left out, and whether the crystal can be so doped or so heated isn't calculated.", "The remaining notes are on the crystal's structure and ground state.", "With spin–orbit coupling a gap in r²SCAN is usually too narrow, so it needn't be nearer the real one than the gap without."], "caution": "Some of these results are doubtful; see the notes after them.", "values": {"net_doping_per_cm3": [1e+18, 1e+19, 1e+20, 1e+21], "seebeck_coefficient_microvolt_per_K": {"300 K": [590, 393, 204, 74], "600 K": [693, 495, 301, 132], "900 K": [753, 555, 358, 174]}, "seebeck_coefficient_with_scattering_by_density_of_states_microvolt_per_K": {"300 K": [530, 333, 148, 8], "600 K": [619, 421, 226, 54], "900 K": [678, 480, 284, 101]}, "seebeck_coefficient_by_axis_microvolt_per_K": {"a": {"300 K": [586, 388, 199, 65], "600 K": [683, 485, 290, 119], "900 K": [737, 539, 342, 155]}, "b": {"300 K": [589, 392, 201, 58], "600 K": [683, 485, 290, 121], "900 K": [757, 559, 363, 188]}, "c": {"300 K": [624, 427, 243, 128], "600 K": [758, 560, 365, 183], "900 K": [807, 609, 411, 217]}}, "conductivity_over_relaxation_time_1e18_per_ohm_m_s": {"300 K": [0.018, 0.18, 1.8, 13], "600 K": [0.014, 0.14, 1.4, 11], "900 K": [0.01, 0.1, 1.0, 8.7]}, "conductivity_over_relaxation_time_by_axis_1e18_per_ohm_m_s": {"a": {"300 K": [0.039, 0.39, 3.8, 26], "600 K": [0.029, 0.28, 2.8, 21], "900 K": [0.02, 0.2, 1.9, 16]}, "b": {"300 K": [0.01, 0.1, 1.0, 6.9], "600 K": [0.0075, 0.075, 0.73, 5.4], "900 K": [0.0055, 0.055, 0.53, 4.4]}, "c": {"300 K": [0.0049, 0.049, 0.5, 6.6], "600 K": [0.0058, 0.058, 0.59, 6.4], "900 K": [0.0057, 0.057, 0.58, 5.7]}}, "fermi_level_below_the_valence_band_top_eV": {"300 K": [-0.11, -0.05, 0.02, 0.14], "600 K": [-0.29, -0.17, -0.05, 0.1], "900 K": [-0.5, -0.32, -0.14, 0.06]}, "conductivity_mass_in_electron_masses": {"300 K": [1.5, 1.6, 1.6, 2.1], "600 K": [2.0, 2.0, 2.1, 2.6], "900 K": [2.7, 2.7, 2.8, 3.3]}, "seebeck_mass_in_electron_masses": {"300 K": [2.1, 2.1, 2.1, 2.6], "600 K": [2.3, 2.4, 2.4, 2.5], "900 K": [2.5, 2.5, 2.5, 2.5]}, "highest_power_factor_over_relaxation_time_1e10_W_per_m_K2_s": {"300 K": 8.1, "600 K": 19, "900 K": 26}, "doping_at_that_power_factor_per_cm3": {"300 K": 3e+20, "600 K": 7e+20, "900 K": 1e+21}, "seebeck_coefficient_at_that_power_factor_microvolt_per_K": {"300 K": 137, "600 K": 156, "900 K": 174}, "gap_of_these_bands_eV": 3.68}, "structure": {"cell": {"a": 15.232, "b": 5.491, "c": 5.341}, "sites": [["Bi", "8b", 0.1654, 0.2186, 0], ["Si", "4a", 0, 0.3224, 0.4383], ["O", "4a", 0, 0.4777, 0.7037], ["O", "8b", 0.0909, 0.1742, 0.418], ["O", "8b", 0.2512, 0.4865, 0.2249]], "relaxed_in": "r²SCAN", "starting_structure": "a calculated one from the Materials Project"}, "ground_state": {"method": "r²SCAN", "program": "dft", "energy_above_hull_meV_per_atom": 11, "magnetic_order": "none"}, "notes_on_the_results": {"notes": ["The bands are r²SCAN's, corrected by a fit to HSE06's own levels at 38 k-points. Near the edges the fit misses a point that is left out of it by about 4 meV, on average.", "The bands have a gap of 3.68 eV, against a gap of 2.96 eV in r²SCAN with spin–orbit coupling.", "Within 0.3 eV of their top, the valence bands have maxima at Γ (one valley) and at the zone-boundary point k = (0.5, 0.5, 0.5) (one valley, 0.27 eV lower). Here k is in the reciprocal axes of the conventional cell. Valleys with a barrier of under 15 meV between them count as one.", "The highest power factor is sought among the dopings of 10¹⁷ to 10²¹ per cm³ that give the coefficient the carriers' own sign, and leave the Fermi level within 0.5 eV of the gap. At 900 K it is still rising at one of those limits.", "The remaining notes are on the crystal's structure and ground state.", "Without spin–orbit coupling, a wide gap in r²SCAN of an oxide of Bi is typically within about 10% of the measured edge of absorption."]}, "run_times": {"this_property": ["r²SCAN+SOC single point with band energies, 5 runs (16 atoms, 36 k-points): from 17 s (bands at 8 k-points) to 2.3 min (bands at 85 k-points) on 16 vCPUs, summing to 5.1 min.", "Gaussian-process model of a hybrid's correction to the bands, 3 runs: 1 to 3 s each on 4 vCPUs (AMD EPYC), summing to 6 s.", "HSE06+SOC single point with band energies, 3 runs (16 atoms, 3×3×3 k-mesh, light settings): from 6.0 min (bands at 9 k-points) to 7.4 min (bands at 12 k-points) on 16 vCPUs (AMD EPYC), summing to 20 min.", "BoltzTraP2, band interpolation and Boltzmann transport (16 atoms, 20 bands, 200 irreducible k-points): 6 s on 4 vCPUs (AMD EPYC).", "BoltzTraP2, band interpolation and search for valleys (16 atoms, 20 bands, 200 irreducible k-points): 3 s on 4 vCPUs (AMD EPYC).", "Together these used 6.7 vCPU-hours."]}}